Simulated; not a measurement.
{"formula": "Cd2SnGeP4", "space_group": "I-4", "property": "point defect", "of": {"defect": "V on Sn's site"}, "method": {"name": "r²SCAN supercell at one k-point, searched from several starting structures in PBEsol, corrected for its size, and set against HSE06's band edges", "program": "VASP 6.6.1, with our DFT code for the band edges and the permittivity, and pydefect 0.10.1 for the correction", "known_error": "Twenty-nine levels of Ti to Cu, nearly all in tetrahedral semiconductors, were 0.2 eV from measured ones on average, but both in gaps of over 3.5 eV were 0.8 too high; formation energies were 0.5 eV off for Schottky and Frenkel pairs, nearly all in halides, and a like calculation of neutral oxygen vacancies was 0.8 eV off."}, "notes": ["Where V has a partly filled d or f shell, its levels are less sure, since r²SCAN misplaces such a shell."], "caution": "Some of these results are doubtful; see the notes after them.", "values": {"host_band_gap_eV": 1.4, "stable_charges": [1, 0, -1], "transition_levels": [{"charges": "+1/0", "above_valence_band_eV": 0.1, "below_conduction_band_eV": 1.3}, {"charges": "0/-1", "above_valence_band_eV": 0.72, "below_conduction_band_eV": 0.68}], "formation_energy_with_fermi_level_at_valence_band_top_eV": {"+1": 1.29, "0": 1.39, "-1": 2.1, "-2": 4.06}, "formation_energy_with_fermi_level_in_mid_gap_eV": 1.39, "growth_for_these_energies": {"favours_the_defect": "most", "chemical_potentials_from_elements_at_0_K_eV": {"V": -1.57, "Sn": -0.1}, "in_equilibrium_with": ["solid CdSnP₂ from the Materials Project", "solid CdP₂ from the Materials Project", "solid Cd₃P₂ from the Materials Project", "solid VP from the Materials Project"]}, "unpaired_electrons": {"+1": 0, "0": 1, "-1": 2}, "capture_of_a_carrier": {"charge_before": -1, "captures": "hole", "zero_phonon_line_eV": 0.72, "relaxation_energy_eV": 0.1, "mean_phonon_energy_meV": null, "huang_rhys_factor": null, "classical_barrier_to_nonradiative_capture_eV": null, "emission_peak_if_radiative_eV": 0.61, "emission_width_at_300_K_eV": 0.17}}, "structure": {"cell": {"a": 5.845, "c": 11.227}, "sites": [["Cd", "2a", 0, 0, 0], ["Cd", "2c", 0, 0.5, 0.25], ["Sn", "2b", 0, 0, 0.5], ["Ge", "2d", 0, 0.5, 0.75], ["P", "8g", 0.2293, 0.2649, 0.6309]], "relaxed_in": "r²SCAN", "starting_structure": "a calculated one from the Open Quantum Materials Database"}, "ground_state": {"method": "r²SCAN", "program": "our DFT code", "energy_above_hull_meV_per_atom": 4, "magnetic_order": "none"}, "notes_on_the_results": {"notes": ["Charges from +1 to −3 were calculated, in a supercell of 48 atoms whose images lie 10.8 Å apart. There, at one mean-value k-point, away from Γ, VASP relaxed 24 defect structures with PBEsol, and then, with r²SCAN, the best at each charge that the defect held. A relaxation stops, often at its first step in the second functional, once it is predicted to gain under 4 meV more in the first or 8 meV in the second, and that gain is counted. One that runs out of steps may have up to 50 meV left. The size correction (after Kumagai and Oba) uses a static permittivity of 13.4.", "Aligned by the mean electrostatic potential, HSE06's valence-band top lies 0.25 eV below r²SCAN's, and its conduction-band bottom 0.13 eV above r²SCAN's, whose gap is 1.01 eV with the supercell's settings. These values leave out spin–orbit coupling, which hardly changes the ground state's gap. Unless it is said below, a deep level stays put while those edges move, so its depth changes by that edge's shift.", "At a charge of +1, it has 4 P at 2.28 to 2.31 Å, where Sn had 4 P at 2.52 Å. At a charge of 0, with one unpaired electron and 79% of the atoms' spin on one V, it has 4 P at 2.33 Å, where Sn had 4 P at 2.52 Å. At a charge of −1, with two unpaired electrons and 86% of the atoms' spin on one V, it has 4 P at 2.37 Å, where Sn had 4 P at 2.52 Å.", "These energies put the crystal 4 meV per atom above its competing phases of other formulas, which is within the functional's error, so it is taken as level with them, which narrows the chemical potentials' range or fixes them.", "At a charge of −1 the defect can capture a hole from the valence-band top, which frees 0.72 eV. The atoms then move, by 1.2 amu^½ Å in mass-weighted distance, and give 0.10 eV to phonons, so the emission peaks at 0.61 eV. Of that relaxation, 0.03 eV is the correction for the cell's size, mostly for the ions' polarisation beyond it. The motion and its forces are only those within the cell. They relax too little within the cell for the phonons' energy to be told from noise, but by a classical estimate the band is 0.17 eV wide at half its height at 300 K. As it came, that energy is 36 meV, for a Huang–Rhys factor of 2.9, which is only for information. The two states' parabolas cross 0.90 eV up, which is the classical barrier to capture without light. Any error in HSE06's gap passes into these energies. This isn't the light of a transition within V's own d or f shells, which wasn't calculated. With so little relaxation the barrier can't be told from noise either. In our tests in GaN, this method's emission peaks were 0.15 to 0.9 eV too low.", "With the Fermi level at the valence-band top, the formation energy is 6.55 eV at a charge of −3. By these runs that charge is never stable, and in a larger cell the defect may not keep it.", "The level (+1/0) lies inside r²SCAN's own valence band, and would leave the gap if it moved with that edge to HSE06's. The level (+1/0) lies so near the valence-band top that the charge +1 may not be stable. Only the nearest neighbours are listed, so longer bonds may be left out.", "The remaining notes are on the crystal's structure and ground state.", "At its size, the gap in r²SCAN is typically 20 to 40% too narrow, by our tests, and can be under half the real one."]}, "run_times": {"this_property": ["Our DFT code, r²SCAN single point (8 atoms, 4×4×4 k-mesh): 6 s on 4 vCPUs (Intel Xeon 6975P-C).", "Our DFT code, HSE06 single point with band energies (8 atoms, 75 k-points, bands at 3 k-points): 63 s on 16 vCPUs (AMD EPYC).", "Our DFT code, r²SCAN single point with band energies (8 atoms, 5×5×5 k-mesh, bands at 4 k-points): 11 s on 4 vCPUs (AMD EPYC).", "Our DFT code, r²SCAN DFPT Γ-point phonons, permittivity and Born charges with their ground state (8 atoms, 128 k-points, further k-points of its own for the field's response): 97 s on 16 vCPUs (AMD EPYC).", "pydefect, finite-size charge corrections, 26 runs: 2 to 3 s each on 4 vCPUs, summing to 58 s.", "Its runs, timed or not, include those on the perfect crystal, and any on an element, but not those behind its hull of competing phases."]}}